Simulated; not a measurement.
{"formula": "Ca3Cu6Sn5", "space_group": "Immm", "property": "optical response and colour of a metal", "method": {"name": "r²SCAN", "program": "dft", "known_error": "In our tests on 21 metals, its reflectance near 633 nm missed the measured one by 4 percentage points in the median, but by 19 to 28 in copper, TiN and AuAl₂, and in an earlier test by 38 in VN."}, "notes": ["The spectrum is that of independent particles, without local fields or spin–orbit coupling. The free electrons' damping isn't calculated, but taken as 0.1 eV. The transitions between bands are smeared by 0.1 eV, and their lifetimes, which would smooth peaks and dips, are left out.", "A reflectance is a flat surface's at normal incidence, and the colour is that of its mirror reflection in daylight. They and ε are means over polarisations. The film is free-standing and has that mean ε, and the sunlight is AM1.5G. The sphere is far smaller than the wavelength, and a value for a range is a mean over photon energy.", "r²SCAN puts the filled d bands of Cu too high, so any transitions from them begin too low, in a true metal by some tenths of an eV.", "The lowest plasmon is taken as the first energy at which ε₁ rises through zero with an ε₂ under 2, or under 5 if that zero is sharp. The strongest peak of energy loss can lie far higher. Over 8 eV ε₁ often grazes zero, so the plasmon can be many eV wide, and another zero could have counted. Its energy hasn't been tested against measurement."], "values": {"unscreened_plasma_energy_of_free_electrons_eV": 4.05, "least_unscreened_plasma_energy_over_polarisations_eV": 3.38, "polarisation_of_plasmon_and_onset": "along b", "lowest_plasmon_eV": 13.07, "interband_onset_eV": null, "reflectance_percent": {"450 nm": 53, "550 nm": 55, "633 nm": 56, "650 nm": 57}, "permittivity_at_633_nm": {"ε1": -4.3, "ε2": 18}, "interband_ε2": {"0.5 eV": 42, "0.75 eV": 37, "1 eV": 37, "1.25 eV": 29, "1.5 eV": 26, "2 eV": 17, "3 eV": 12, "5 eV": 6.7}, "plasmonic_quality_−ε1/ε2_at_633_nm": 0.25, "colour_CIELAB": {"L*": 79, "a*": -1, "b*": 2, "C*": 2}, "sunlight_absorbed_by_an_opaque_piece_percent": 41, "daylight_through_a_10_nm_film_percent": 26, "width_of_hyperbolic_range_eV": 0.0, "absorption_of_a_small_sphere_in_water_um2_per_um3": {"400 to 700 nm": 17, "700 to 1350 nm": 5.3}, "mean_interband_ε2_from_800_to_2500_nm": 33}, "structure": {"cell": {"a": 4.352, "b": 10.002, "c": 12.768}, "sites": [["Ca", "2a", 0, 0, 0], ["Ca", "4i", 0, 0, 0.3109], ["Cu", "4h", 0, 0.1984, 0.5], ["Cu", "8l", 0, 0.2822, 0.1155], ["Sn", "2d", 0.5, 0, 0.5], ["Sn", "8l", 0, 0.3429, 0.3271]], "relaxed_in": "r²SCAN", "starting_structure": "a calculated one from the Alexandria database"}, "ground_state": {"method": "r²SCAN", "program": "dft", "energy_above_hull_meV_per_atom": 16, "magnetic_order": "none"}, "notes_on_the_results": {"notes": ["The free electrons' plasma energy is 4.05 eV (4.1 along a, 4.6 along b and 3.4 along c). The plasmon is given for light polarised along b, where the crystal conducts best. That polarisation's ε₁ first rises through zero at 1.16 eV, but with an ε₂ of 28 that is too damped to count as a plasmon. The lowest zero that is sharp, or has little loss, is the plasmon at 13.07 eV.", "For light polarised along b, the ε₂ of the transitions between bands is already over 1 at 0.3 eV, the lowest energy that is looked at, so no onset is given. A clear window, in which it stays under 1 just above the plasmon, is looked for only where the plasmon lies under 5 eV.", "At 633 nm, by axis, ε is 1.3 + 14i along a, −15 + 19i along b and 0.76 + 19i along c. Depending on the polarisation, it reflects 46% along a, 71% along b and 53% along c, a contrast of 25 points.", "The absorption of a small sphere of it in water has no strong, clear peak between 0.5 and 5 eV, but rises to 79 μm² per μm³ by 5 eV. The sphere's plasmon needs ε₁ near −3.5 and a small ε₂.", "From 1.87 eV to 2.52 eV, ε₁ is negative for one polarisation and positive for another, and that is the widest of several such stretches. But to count as hyperbolic it has to be larger in size than ε₂ in both, and no such range is 0.05 eV wide. Within that stretch it comes nearest at 2.20 eV, where ε is 4.9 + 16i along a, −9.6 + 14i along b and −0.09 + 20i along c."]}, "run_times": {"this_property": ["r²SCAN single point with independent-particle optics (14 atoms, 288 k-points, 144-point k-mesh for the optics, 204 bands, k·p interpolation between the k-points): 54 s on 16 vCPUs (Intel Xeon)."]}}